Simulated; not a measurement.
{"formula": "ZrTiIr2", "space_group": "P4/mmm", "property": "relaxed structure and formation energy", "method": {"name": "r²SCAN", "program": "dft", "known_error": "On alloys and other crystals with few anions or none in our tests, it missed measured formation enthalpies by 0.05 eV per atom and volumes by 1.5% on average. Its competing phases and elements may have used any of our builds. Put on one zero, their energies agreed within 0.13 meV per atom in nine of ten, but about one magnetic run in fifty ended in another state."}, "notes": ["A learned potential took the relaxation's first steps, and DFT finished it. No distortion of lower symmetry was looked for, except any that an order of spins or orbitals brings, so the crystal may be unstable against one.", "The values with spin–orbit coupling rest on a further run, with no atom moved and the spins started along c. All the others leave it out.", "The hull is built from a list of measured and predicted phases of these elements, in the same method. Most of those were relaxed by a learned potential and then loosely by DFT, which in a few left the potential's cell as it was.", "In our tests the cohesive energies of 22 transition metals missed by 0.4 eV per atom on average, and a compound carries its elements' errors in proportion.", "The states at the Fermi level are averaged over about 0.1 eV.", "The formation energy is relative to ω-Zr (lower in r²SCAN than its usual form), ω-Ti (lower in r²SCAN than its usual form) and fcc Ir."], "caution": "Some of these results are doubtful; see the notes after them.", "values": {"formation_energy_eV_per_atom": -0.949, "energy_above_hull_meV_per_atom": 50, "cohesive_energy_eV_per_atom": 7.11, "band_gap_eV": 0.0, "states_at_fermi_level_per_eV_per_atom": 0.64, "unenhanced_sommerfeld_coefficient_mJ_per_K2_per_mol_of_atoms": 1.5, "density_g_per_cm3": 13.42, "volume_Å3_per_atom": 16.19, "magnetic_order": "ferromagnetic", "kind_of_order_is_decided_in_this_method": false, "net_moment_μB_per_formula_unit": 0.14, "formation_energy_with_spin_orbit_eV_per_atom": -0.943, "band_gap_with_spin_orbit_eV": 0.0, "states_at_fermi_level_with_spin_orbit_per_eV_per_atom": 0.63, "dimensions_of_bonding": 3, "is_polar": false, "nearest_neighbours_Å": {"Ti–Ir": 2.64, "Zr–Ir": 2.93}, "neighbours": {"Zr": "8 Ir at 2.93 Å, 4 Zr at 3.01 Å and 2 Ti at 3.58 Å", "Ti": "8 Ir at 2.64 Å, 4 Ti at 3.01 Å and 2 Zr at 3.58 Å", "Ir": "4 Ti at 2.64 Å, 4 Zr at 2.93 Å and 4 Ir at 3.01 Å"}, "lowest_mixture_of_other_formulas": [{"formula": "Zr2TiIr3", "space_group": "Immm", "share_of_atoms": 0.75, "formation_energy_eV_per_atom": -0.999, "structure_is_by_analogy": true}, {"formula": "TiIr", "space_group": "Cmmm", "share_of_atoms": 0.25, "formation_energy_eV_per_atom": -0.957, "structure_is_from": "OQMD"}], "energy_above_that_mixture_meV_per_atom": 39}, "structure": {"cell": {"a": 3.006, "c": 7.167}, "sites": [["Zr", "1a", 0, 0, 0], ["Ti", "1b", 0, 0, 0.5], ["Ir", "2h", 0.5, 0.5, 0.2821]], "relaxed_in": "r²SCAN", "before_relaxation": {"source": "a calculated one from the Alexandria database", "space_group": "P4/mmm", "cell": {"a": 3.009, "c": 7.259}, "sites": [["Zr", "1a", 0, 0, 0], ["Ti", "1b", 0, 0, 0.5], ["Ir", "2h", 0.5, 0.5, 0.2819]]}}, "notes_on_the_results": {"notes": ["The crystal lies 50 meV per atom above another structure of this formula, one built by analogy with a form of HfZrIr₂, in space group Cmcm. That structure has a formation energy of −0.999 eV per atom and 16.7 Å³ per atom, and is listed with 8 atoms in its primitive cell. On its own mesh of k-points, that structure's gap is zero in r²SCAN.", "The magnetic order is undecided, since the lowest states are too close to rank with confidence. DFT often gives a metal weak moments that the real one lacks, so this one's may not be real."]}, "run_times": {"relaxation_and_ground_state": ["The learned potential PET-MAD, first guess at the structure, which DFT may not use (4 atoms): 12 s on 4 vCPUs (AMD EPYC).", "r²SCAN single point, 11 runs: from 6 s (4 atoms, 486 k-points, light settings) to 53 s (8 atoms, 256 k-points, spin-polarised, light settings) on 4 vCPUs (Intel Xeon), summing to 3.3 min.", "r²SCAN single point (8 atoms, 1,734 k-points, spin-polarised): 22 s on 16 vCPUs (Intel Xeon).", "r²SCAN relaxation (4 atoms, 576 k-points, spin-polarised, 5 steps): 16 s on 4 vCPUs (Intel Xeon).", "r²SCAN relaxation, 2 runs (4 atoms, spin-polarised, 5 steps): 31 s (3,240 k-points) and 33 s (3,468 k-points) on 16 vCPUs (Intel Xeon).", "r²SCAN single point with band energies (4 atoms, 3,468 k-points, bands at 288 k-points, spin-polarised): 23 s on 16 vCPUs (Intel Xeon).", "r²SCAN single point with density of states (4 atoms, 2,250 k-points, spin-polarised): 54 s on 4 vCPUs (Intel Xeon).", "r²SCAN+SOC single point with density of states (4 atoms, 2,250 k-points): 47 s on 16 vCPUs (Intel Xeon).", "Together these used 60 vCPU-minutes."]}}